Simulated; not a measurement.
{"material": "amorphous SiO₂/largely crystalline HfO₂ with an oxide layer of Te, at 10.9×10¹⁴ cations/cm²", "family": "thinner and thicker dipole layers between amorphous silica and largely crystalline hafnia", "design": {"dopant": "Te", "codopant": null, "share": 50, "cations": 12}, "added_cations_1e14_per_cm2": {"Te": 10.88}, "method": "Learned potentials made this structure. NEP89 quenched the two films, and PET-MAD relaxed them, and then, with every mass set to 25 u, melted the middle of the stack at 5000 K, held it at 3200 K for 4.5 ps, cooled it to 1400 K in 9 ps and then to 100 K, and relaxed it. r²SCAN at 500 eV (PAW, Γ point, dipole correction) then relaxed it for up to 12 steps, towards 0.12 eV/Å. Atoms tagged 0 stayed where the potentials put them, and those tagged 2 moved as one body. The undoped stacks' and crystalline oxides' values were calculated beforehand in the DFT code, with the same PAW files. A threshold shift is the vacuum step of a blank, which is the same stack with a layer of HfO₂, less this stack's. The blank's layer has as many cations as this one. What HSE06 adds to the blank is taken from a blank with eight. No cell was tested for whether bonds still join the silica to the hafnia.", "check_against_measurements": "At this dose the method failed its check. With La, Al and Y, mean shifts from the blank were 0.37 V off, where predicting no shift gives 0.29, though the three came out in the measured order. From the stack with no layer, which wasn't the check's zero, they were 0.20 V off. The measured values were interpolated or scaled from other doses, and the other elements and quantities are unchecked at this one. No measured shift was compared for Te.", "limits": "There is no silicon channel, gate metal or fixed charge, and the layer was put at the interface by hand. The potentials have no explicit long-range electrostatics. PET-MAD's energies favour large dipoles more than r²SCAN's do, so it probably exaggerates differences between layers. The slab's free faces can set its gap. The melt's height is fixed by an assumed volume for each oxide, which the added thickness mostly repeats.", "note": "This is one small glass. Its step scatters from glass to glass by 0.6 to 1.2 V, depending on the layer, so only the mean of many is a prediction. A state's shares are as the DFT code divides it among the atoms, and another division would give other shares.", "zero_of_the_shifts": "The blank only adds HfO₂ to HfO₂, which should shift nothing, yet its vacuum step lies 0.41 ± 0.05 V from that of the stack with no layer, for an unknown cause. So the zero of these shifts is unsure by about that much, and those from the blank were mostly more negative than the measured ones.", "threshold_shift_of_all_cells_V": {"mean": -0.941, "standard_error": 0.08, "cells": 128, "mean_from_the_stack_with_no_layer": -0.531}, "r2SCAN": {"vacuum_step_hafnia_less_silica_eV": 0.268, "slab_gap_eV": 2.73, "highest_filled_state_shares": {"O": 0.96, "Si": 0.0, "Hf": 0.04, "Te": 0.0}, "lowest_empty_state_shares": {"O": 0.48, "Si": 0.01, "Hf": 0.02, "Te": 0.49}, "threshold_shift_V": -2.107, "largest_force_left_eV_per_angstrom": 0.212, "dopants": {"Te": {"effective_coordination_number": 3.47, "oxygen_bond_angstrom": 1.934, "share_of_its_oxygens_on_Si": 0.14, "share_of_its_oxygens_on_Hf": 0.69}}, "Si_O_Si_bridges": 45, "oxygens_on_one_Si": 6, "O_O_bonds": 0}, "structure_from_the_learned_potentials": {"cell_angstrom": [10.5, 10.5, 32.0], "elements": "O O O O O Si Si O O O O O O O Si O O Si O O O Si Si Si Si O O Si O O O Si O Si O O O O O O O Si O O O Si O Si O O Si Si O O Si O Si O O Si Si O O O Si O Si O O Si O Si O O O O Hf Hf O Hf Hf O O O O O O O O Hf O O Hf Hf O Hf O Hf Hf O O O Hf O Hf Hf O Hf O Hf O O O O Hf O Hf Hf O Hf O Hf O Hf O O O O O O O O O O O O O O O Hf Hf Hf O O Te O Te O Te O O O Te O O Te O Te Te O O O O O O O O O O Te Te O O O Te O Te O Te O", "tags": "000100001100000111100001011101001111100100100110101111101101001110011110211212212211111222212122211111211222112122121222111211122212112221212112111111111111111111111111111111111111", "positions_angstrom": [[8.595, 2.858, 5.315], [7.49, 2.323, 7.625], [4.572, 2.184, 7.91], [4.79, 6.532, 11.745], [8.938, 7.068, 8.566], [7.246, 3.088, 6.216], [4.482, 1.883, 6.32], [7.182, 4.684, 6.499], [7.91, 3.188, 11.855], [5.558, 10.36, 8.752], [0.291, 10.341, 7.98], [3.583, 8.041, 5.863], [9.866, 8.601, 6.273], [5.073, 6.066, 6.427], [10.054, 2.414, 5.917], [10.202, 4.635, 11.661], [2.078, 6.088, 12.002], [5.067, 1.374, 9.218], [5.914, 8.807, 12.581], [5.875, 2.416, 5.636], [7.478, 7.368, 6.465], [3.532, 6.531, 6.467], [8.811, 2.454, 8.547], [5.494, 7.954, 11.276], [6.568, 6.095, 7.002], [8.89, 3.74, 9.482], [3.716, 0.728, 9.96], [4.236, 3.013, 13.44], [2.935, 6.519, 7.988], [3.433, 4.955, 10.035], [10.207, 0.818, 5.579], [3.209, 9.513, 6.451], [3.74, 4.188, 12.473], [9.993, 8.825, 11.818], [0.67, 2.042, 14.74], [8.025, 6.613, 22.68], [8.973, 1.144, 9.473], [2.65, 5.409, 5.654], [6.499, 6.269, 8.623], [6.068, 2.15, 10.231], [4.184, 0.282, 6.075], [2.167, 3.931, 6.194], [0.98, 5.777, 9.666], [8.343, 9.506, 8.092], [10.048, 2.59, 7.527], [7.672, 6.746, 9.611], [5.577, 2.428, 12.813], [9.527, 10.202, 8.989], [7.998, 5.686, 10.788], [0.786, 3.398, 5.491], [3.553, 5.481, 11.563], [2.113, 1.413, 14.897], [9.949, 9.416, 10.322], [4.296, 8.599, 10.38], [0.629, 5.935, 11.242], [2.064, 4.099, 7.829], [4.104, 9.76, 9.283], [2.796, 1.813, 16.336], [1.741, 9.798, 5.855], [8.752, 4.273, 10.98], [8.673, 8.107, 7.297], [3.147, 9.31, 8.053], [10.265, 7.224, 11.657], [7.204, 0.596, 12.13], [7.2, 9.737, 13.058], [3.262, 2.797, 5.79], [2.335, 5.307, 8.9], [6.895, 7.907, 10.441], [5.791, 0.476, 20.553], [6.705, 2.062, 11.739], [8.621, 9.069, 12.606], [0.245, 10.005, 6.389], [3.98, 2.76, 26.618], [9.998, 5.473, 20.859], [3.758, 5.531, 18.966], [1.539, 2.76, 26.679], [4.575, 0.76, 22.225], [2.688, 4.509, 26.253], [9.188, 8.009, 24.664], [6.621, 9.276, 19.822], [0.1, 6.258, 25.154], [9.229, 9.764, 26.615], [5.262, 6.22, 22.966], [1.003, 9.03, 17.7], [3.149, 1.757, 21.029], [5.584, 9.726, 23.086], [10.399, 1.105, 17.737], [9.228, 2.763, 26.617], [6.787, 2.761, 26.672], [2.687, 1.009, 26.252], [6.468, 1.012, 24.854], [6.316, 9.792, 17.72], [7.934, 4.511, 26.246], [1.332, 4.927, 21.812], [1.538, 9.757, 26.677], [0.101, 2.761, 25.148], [9.191, 1.017, 24.661], [9.956, 9.859, 18.751], [9.744, 6.525, 19.131], [7.788, 8.752, 21.439], [2.174, 6.723, 21.527], [7.003, 9.969, 14.63], [2.687, 8.008, 26.254], [0.782, 0.133, 20.155], [9.638, 7.91, 22.202], [5.349, 6.261, 25.144], [6.464, 4.512, 24.855], [7.935, 8.01, 26.246], [4.575, 3.803, 14.824], [2.547, 6.182, 17.369], [3.94, 1.012, 24.667], [2.816, 10.121, 22.24], [6.788, 6.262, 26.67], [3.981, 9.764, 26.624], [6.347, 7.889, 22.608], [3.939, 8.015, 24.667], [3.839, 6.791, 20.583], [7.937, 1.012, 26.244], [1.216, 1.01, 24.863], [0.103, 9.759, 25.148], [0.08, 6.274, 23.071], [8.986, 4.755, 22.594], [0.109, 3.523, 22.747], [5.35, 2.761, 25.145], [0.093, 9.616, 22.83], [8.061, 5.478, 18.902], [3.478, 4.527, 21.433], [1.214, 4.512, 24.867], [1.54, 6.258, 26.685], [3.983, 6.261, 26.621], [3.001, 7.93, 19.08], [6.788, 9.762, 26.672], [8.066, 6.908, 14.542], [2.887, 4.397, 16.661], [9.185, 4.517, 24.662], [3.936, 4.515, 24.664], [9.229, 6.26, 26.626], [5.165, 2.545, 22.974], [1.216, 8.005, 24.866], [7.118, 0.752, 16.253], [5.349, 9.762, 25.149], [5.557, 4.318, 22.098], [5.355, 1.521, 15.815], [6.465, 8.012, 24.855], [7.509, 2.034, 19.754], [0.886, 5.831, 18.315], [9.487, 3.14, 14.753], [1.458, 3.698, 20.208], [6.186, 5.502, 18.701], [5.173, 8.324, 20.951], [9.83, 3.717, 16.575], [7.449, 3.788, 21.957], [1.675, 8.596, 14.124], [8.51, 1.639, 15.116], [5.85, 5.833, 20.587], [1.204, 0.544, 21.947], [6.03, 7.422, 18.519], [6.631, 5.635, 14.565], [2.856, 9.335, 17.834], [2.003, 10.263, 14.982], [3.105, 1.884, 13.693], [8.72, 9.854, 16.872], [8.284, 0.251, 19.658], [8.372, 8.286, 18.763], [3.296, 8.084, 16.511], [5.358, 3.286, 20.265], [0.84, 9.435, 12.565], [7.66, 4.136, 15.06], [10.342, 8.254, 14.6], [7.495, 8.311, 16.994], [0.225, 2.888, 18.164], [9.399, 6.991, 16.951], [7.096, 2.038, 17.929], [10.217, 8.157, 20.283], [4.321, 3.017, 16.581], [9.298, 2.963, 19.411], [3.388, 3.266, 19.871], [5.922, 5.982, 16.233], [10.026, 6.423, 15.279], [1.447, 6.588, 15.606]]}, "structure_after_r2SCAN": {"cell_angstrom": [10.5, 10.5, 32.0], "elements": "O O O O O Si Si O O O O O O O Si O O Si O O O Si Si Si Si O O Si O O O Si O Si O O O O O O O Si O O O Si O Si O O Si Si O O Si O Si O O Si Si O O O Si O Si O O Si O Si O O O O Hf Hf O Hf Hf O O O O O O O O Hf O O Hf Hf O Hf O Hf Hf O O O Hf O Hf Hf O Hf O Hf O O O O Hf O Hf Hf O Hf O Hf O Hf O O O O O O O O O O O O O O O Hf Hf Hf O O Te O Te O Te O O O Te O O Te O Te Te O O O O O O O O O O Te Te O O O Te O Te O Te O", "tags": "000100001100000111100001011101001111100100100110101111101101001110011110211212212211111222212122211111211222112122121222111211122212112221212112111111111111111111111111111111111111", "positions_angstrom": [[8.595, 2.858, 5.315], [7.49, 2.323, 7.625], [4.572, 2.184, 7.91], [4.804, 6.544, 11.75], [8.938, 7.068, 8.566], [7.246, 3.088, 6.216], [4.482, 1.883, 6.32], [7.182, 4.684, 6.499], [7.962, 3.174, 11.811], [5.56, 10.343, 8.715], [0.291, 10.341, 7.98], [3.583, 8.041, 5.863], [9.866, 8.601, 6.273], [5.073, 6.066, 6.427], [10.054, 2.414, 5.917], [10.225, 4.648, 11.635], [2.106, 6.058, 12.0], [5.093, 1.357, 9.201], [5.949, 8.829, 12.606], [5.875, 2.416, 5.636], [7.478, 7.368, 6.465], [3.532, 6.531, 6.467], [8.811, 2.454, 8.547], [5.514, 7.97, 11.308], [6.568, 6.095, 7.002], [8.895, 3.762, 9.45], [3.746, 0.726, 9.953], [4.319, 2.999, 13.379], [2.935, 6.519, 7.988], [3.454, 4.973, 10.012], [10.207, 0.818, 5.579], [3.209, 9.513, 6.451], [3.791, 4.151, 12.399], [10.019, 8.846, 11.826], [0.846, 2.265, 14.629], [8.474, 6.813, 22.662], [8.981, 1.148, 9.467], [2.65, 5.409, 5.654], [6.499, 6.269, 8.623], [6.135, 2.11, 10.181], [4.184, 0.282, 6.075], [2.167, 3.931, 6.194], [0.989, 5.786, 9.658], [8.343, 9.506, 8.092], [10.048, 2.59, 7.527], [7.671, 6.753, 9.615], [5.641, 2.402, 12.736], [9.527, 10.202, 8.989], [8.007, 5.688, 10.781], [0.786, 3.398, 5.491], [3.584, 5.476, 11.551], [2.206, 1.498, 14.886], [9.923, 9.404, 10.311], [4.318, 8.616, 10.398], [0.657, 5.947, 11.24], [2.064, 4.099, 7.829], [4.115, 9.755, 9.284], [2.946, 1.957, 16.276], [1.741, 9.798, 5.855], [8.781, 4.284, 10.958], [8.673, 8.107, 7.297], [3.147, 9.31, 8.053], [10.328, 7.252, 11.641], [7.287, 0.578, 12.101], [7.256, 9.753, 13.083], [3.262, 2.797, 5.79], [2.335, 5.307, 8.9], [6.896, 7.911, 10.44], [6.269, 0.722, 20.529], [6.779, 2.033, 11.692], [8.632, 9.018, 12.607], [0.245, 10.005, 6.389], [4.438, 3.001, 26.63], [10.451, 5.53, 20.83], [4.115, 6.01, 18.875], [1.996, 3.001, 26.691], [4.906, 0.979, 22.383], [3.146, 4.75, 26.265], [9.646, 8.25, 24.676], [7.089, 9.428, 19.85], [0.557, 6.499, 25.166], [9.687, 10.005, 26.627], [5.742, 6.453, 22.982], [1.364, 9.07, 17.846], [3.649, 1.837, 20.926], [6.024, 9.996, 23.092], [10.895, 1.234, 17.729], [9.686, 3.004, 26.629], [7.245, 3.002, 26.684], [3.145, 1.25, 26.264], [6.926, 1.252, 24.866], [6.672, 9.892, 17.722], [8.392, 4.752, 26.258], [1.748, 5.079, 21.807], [1.996, 9.998, 26.69], [0.559, 3.002, 25.161], [9.648, 1.258, 24.673], [10.322, 10.082, 18.76], [10.143, 6.668, 19.17], [8.243, 9.009, 21.505], [2.633, 6.858, 21.546], [7.129, 10.026, 14.652], [3.145, 8.249, 26.267], [1.13, 0.272, 20.214], [10.065, 8.143, 22.273], [5.807, 6.502, 25.156], [6.921, 4.752, 24.867], [8.392, 8.251, 26.259], [4.715, 3.817, 14.725], [2.899, 6.349, 17.278], [4.398, 1.252, 24.679], [3.136, 10.417, 22.408], [7.245, 6.503, 26.682], [4.438, 10.004, 26.636], [6.822, 8.132, 22.672], [4.397, 8.256, 24.68], [4.242, 7.128, 20.556], [8.395, 1.252, 26.256], [1.674, 1.251, 24.875], [0.561, 10.0, 25.16], [0.514, 6.476, 23.049], [9.417, 4.95, 22.61], [0.562, 3.71, 22.811], [5.808, 3.002, 25.158], [0.491, 9.88, 22.871], [8.411, 5.671, 18.985], [3.903, 4.621, 21.408], [1.672, 4.753, 24.879], [1.998, 6.5, 26.697], [4.441, 6.502, 26.633], [3.492, 8.683, 19.536], [7.246, 10.003, 26.684], [8.467, 6.627, 14.564], [3.154, 4.57, 16.569], [9.643, 4.758, 24.674], [4.394, 4.756, 24.677], [9.687, 6.501, 26.638], [5.553, 2.776, 22.98], [1.674, 8.246, 24.878], [7.288, 0.869, 16.302], [5.807, 10.003, 25.161], [5.96, 4.563, 22.136], [5.518, 1.57, 15.809], [6.923, 8.253, 24.868], [7.628, 2.134, 19.829], [1.272, 6.004, 18.27], [9.59, 3.212, 14.789], [1.891, 3.754, 20.245], [6.554, 5.682, 18.714], [5.7, 8.531, 21.026], [10.031, 3.807, 16.548], [7.834, 4.026, 22.034], [1.788, 8.743, 14.044], [8.772, 1.634, 15.171], [6.155, 6.003, 20.562], [1.529, 0.78, 21.972], [6.478, 7.589, 18.549], [6.856, 5.598, 14.592], [3.174, 9.595, 17.967], [1.954, 10.363, 15.02], [3.233, 1.841, 13.66], [9.04, 10.0, 16.843], [8.628, 0.418, 19.612], [8.797, 8.449, 18.761], [3.782, 8.235, 16.86], [5.827, 3.448, 20.233], [0.842, 9.546, 12.508], [7.658, 3.998, 15.177], [10.481, 8.235, 14.445], [7.884, 8.456, 17.004], [0.543, 3.058, 18.145], [9.764, 7.092, 16.946], [7.199, 2.107, 17.994], [10.604, 8.252, 20.355], [4.505, 3.104, 16.502], [9.622, 3.112, 19.29], [3.787, 3.392, 19.891], [6.122, 6.105, 16.188], [10.39, 6.485, 15.311], [1.821, 7.068, 15.539]]}, "run_times": ["melt and quench of 2 cells with the learned potential PET-MAD, 64 runs (180 atoms): 2,871 to 10,060 s each on 4 vCPUs (AMD EPYC, Intel Xeon).", "r²SCAN relaxation, 128 runs (180 atoms): 181 to 1,734 s each on 16 vCPUs (AMD EPYC, Intel Xeon).", "HSE06 single point, 4 runs (180 atoms): 1,315 to 2,470 s each on 16 vCPUs (Intel Xeon)."]}